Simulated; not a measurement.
{"formula": "Rb2TiBr6", "space_group": "Fm-3m", "property": "Seebeck coefficient against doping and temperature", "of": {"carriers": "electrons"}, "method": {"name": "Boltzmann equation at a constant relaxation time, on HSE06's bands with spin–orbit coupling, as our own script fitted them to its levels and r²SCAN's", "program": "The DFT code and BoltzTraP2 26.3.1", "known_error": "In our only tests with gaps over 1 eV in r²SCAN, on three oxides and TiCoSb, whose gaps reach 2.2 eV, it fell short of all 14 measured coefficients, typically by a third."}, "notes": ["BoltzTraP2 interpolated the bands from 47 k-points that symmetry leaves distinct, and misses further points near the edges by about 1 meV.", "Each mass is that of one parabolic band with as many electrons and the same conductivity or Seebeck coefficient.", "While one sign of carrier conducts, the coefficient depends on how the relaxation time changes with energy, and not on its length. The second set of values has scattering in proportion to the density of states, which in doped crystals missed measurements by more, nearly always falling short, and sometimes had the wrong sign.", "Doping only moves the Fermi level in the static crystal's bands, which is crude at 10²¹ per cm³. Phonon drag and polarons are left out, and whether the crystal can be so doped or so heated isn't calculated.", "The remaining notes are on the crystal's structure and ground state.", "The gap of a halide in r²SCAN+rVV10 is typically 25 to 35% too narrow, by our tests."], "caution": "Some of these results are doubtful; see the notes after them.", "structure": {"cell": {"a": 10.394}, "sites": [["Rb", "8c", 0.25, 0.25, 0.25], ["Ti", "4a", 0, 0, 0], ["Br", "24e", 0.2416, 0, 0]], "relaxed_in": "r²SCAN+rVV10", "starting_structure": "a calculated one from the Materials Cloud three-dimensional crystals database, as copied in the data set Massive Atomic Diversity"}, "values": {"net_doping_per_cm3": [1e+18, 1e+19, 1e+20, 1e+21], "seebeck_coefficient_microvolt_per_K": {"300 K": [-731, -532, -335, -145], "600 K": [-793, -595, -396, -199], "900 K": [-821, -623, -424, -225]}, "seebeck_coefficient_with_scattering_by_density_of_states_microvolt_per_K": {"300 K": [-684, -485, -290, -110], "600 K": [-761, -562, -364, -170], "900 K": [-799, -601, -402, -205]}, "conductivity_over_relaxation_time_1e18_per_ohm_m_s": {"300 K": [0.011, 0.11, 1.1, 9.8], "600 K": [0.0078, 0.078, 0.77, 7.1], "900 K": [0.0058, 0.058, 0.57, 5.4]}, "fermi_level_above_the_conduction_band_bottom_eV": {"300 K": [-0.16, -0.1, -0.04, 0.03], "600 K": [-0.38, -0.26, -0.14, -0.01], "900 K": [-0.62, -0.44, -0.26, -0.07]}, "conductivity_mass_in_electron_masses": {"300 K": [2.5, 2.5, 2.5, 2.9], "600 K": [3.6, 3.6, 3.6, 4.0], "900 K": [4.9, 4.9, 4.9, 5.3]}, "seebeck_mass_in_electron_masses": {"300 K": [6.3, 6.3, 6.2, 5.8], "600 K": [5.1, 5.1, 5.1, 4.8], "900 K": [4.2, 4.2, 4.2, 4.0]}, "highest_power_factor_over_relaxation_time_1e10_W_per_m_K2_s": {"300 K": 21, "600 K": 28, "900 K": 27}, "doping_at_that_power_factor_per_cm3": {"300 K": 7e+20, "600 K": 1e+21, "900 K": 1e+21}, "seebeck_coefficient_at_that_power_factor_microvolt_per_K": {"300 K": -175, "600 K": -199, "900 K": -225}, "gap_of_these_bands_eV": 2.51}, "ground_state": {"method": "r²SCAN+rVV10", "program": "dft", "energy_above_hull_meV_per_atom": 0, "magnetic_order": "none"}, "notes_on_the_results": {"notes": ["The bands are r²SCAN's, corrected by a fit to HSE06's own levels at 38 k-points. Near the edges the fit misses a point that is left out of it by about 5 meV, on average.", "The bands have a gap of 2.51 eV, against a gap of 1.62 eV in r²SCAN with spin–orbit coupling.", "Within 0.3 eV of their bottom, the conduction bands have minima at X (3 valleys), at Γ (one valley, 0.03 eV higher) and at Γ (one valley, 0.06 eV higher). Valleys with a barrier of under 15 meV between them count as one.", "The highest power factor is sought among the dopings of 10¹⁷ to 10²¹ per cm³ that give the coefficient the carriers' own sign, and leave the Fermi level within 0.5 eV of the gap. At 600 and 900 K it is still rising at one of those limits."]}, "run_times": {"this_property": ["r²SCAN single point, 2 runs (9 atoms): 5 s (3×3×3 k-mesh) and 6 s (5×5×5 k-mesh) on 4 vCPUs (AMD EPYC).", "r²SCAN single point with band energies, 2 runs (9 atoms, 3×3×3 k-mesh): 6 s (bands at 6 k-points) and 7 s (bands at 21 k-points) on 4 vCPUs (AMD EPYC).", "r²SCAN+SOC single point with band energies, 5 runs (9 atoms, 3×3×3 k-mesh): from 8 s (bands at 2 k-points) to 14 s (bands at 10 k-points) on 4 vCPUs (AMD EPYC), summing to 51 s.", "r²SCAN+SOC single point with band energies (9 atoms, 3×3×3 k-mesh, bands at 49 k-points): 17 s on 16 vCPUs (AMD EPYC).", "Gaussian-process model of a hybrid's correction to the bands, 3 runs: 1 to 2 s each on 4 vCPUs, summing to 4 s.", "HSE06+SOC single point with band energies, 2 runs (9 atoms, 16 k-points, light settings): 41 s (bands at 7 k-points) and 83 s (bands at 28 k-points) on 16 vCPUs (AMD EPYC).", "BoltzTraP2, band interpolation and Boltzmann transport (9 atoms, 12 bands, 47 irreducible k-points): 4 s on 4 vCPUs (Intel Xeon).", "BoltzTraP2, band interpolation and search for valleys (9 atoms, 12 bands, 47 irreducible k-points): 2 s on 4 vCPUs (Intel Xeon).", "Together these used 43 vCPU-minutes."]}}